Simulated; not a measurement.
{"formula": "HgInSI", "space_group": "P3m1", "property": "refractive index and optical absorption", "method": {"name": "r²SCAN+rVV10 by independent particles, moved to HSE06's gap, without excitons, local fields, phonons or spin–orbit coupling", "program": "dft", "known_error": "In our tests on 54 crystals with direct gaps over 1.2 eV, it missed the refractive index measured below the gap by 3% on average, while Abbe numbers were about a quarter too high, and absorption near the edge was often only half the measured."}, "notes": ["Local fields would lower the index and the absorption most for light polarised perpendicular to its layers. In our tests on four layered semiconductors, that index less the one within the layers was 0.2 to 0.6 too high, so a large birefringence may be half the real one, and a small one many times too small or of the wrong sign. If p, d or f levels of Hg and I form a band edge, spin–orbit coupling mixes them, which can shrink the spread between polarisations.", "The onsets share the error of HSE06's gap. In our tests on 150 semiconductors to which it gave 1 to 4 eV, HSE06 missed the measured gap by 0.3 eV on average, and was up to about 1 eV too narrow in ionic ones.", "The remaining notes are on the crystal's structure and ground state.", "Without spin–orbit coupling, a narrow gap in r²SCAN+rVV10 of a compound of Sb, Te, Hg or Tl can be too wide as well as too narrow.", "With spin–orbit coupling a gap in r²SCAN+rVV10 is usually too narrow, so it needn't be nearer the real one than the gap without."], "caution": "Some of these results are doubtful; see the notes after them.", "structure": {"cell": {"a": 4.007, "c": 8.823}, "sites": [["Hg", "1a", 0, 0, 0], ["In", "1a", 0, 0, 0.3009], ["S", "1b", "1/3", "2/3", 0.4233], ["I", "1c", "2/3", "1/3", 0.7892]], "relaxed_in": "r²SCAN+rVV10", "starting_structure": "a calculated one from the Alexandria database"}, "values": {"refractive_index_at_long_wavelengths": 2.61, "electronic_permittivity": 6.83, "refractive_index_at_589_nm": 2.86, "refractive_index_at_589_nm_by_polarisation": {"across c": 2.71, "along c": 3.15}, "birefringence_at_long_wavelengths": 0.299, "birefringence_at_589_nm": 0.448, "abbe_number": null, "onset_of_direct_absorption_at_1_per_μm_eV": 1.6, "onset_above_band_gap_eV": 0.07, "onset_of_direct_absorption_at_10_per_μm_eV": 3.04, "direct_absorption_at_589_nm_per_μm": 3.4, "efficiency_of_an_ideal_solar_cell_0.5_μm_thick_by_direct_absorption_percent": 28.2}, "ground_state": {"method": "r²SCAN+rVV10", "program": "dft", "energy_above_hull_meV_per_atom": 52, "magnetic_order": "none"}, "notes_on_the_results": {"notes": ["Every transition is moved up by 0.45 eV, which makes the least direct gap 1.53 eV, as in HSE06. That is also its band gap.", "The transition across r²SCAN+rVV10's least direct gap, at A, is allowed: its Kane energy 2|p|²/m is 2.45 eV, as a mean over polarisations (0.00 across c and 7.4 along c). Another strong transition lies only 0.07 eV higher, and isn't counted.", "Some polarisation reaches 1 per μm at 1.55 eV, and at 1.71 eV all of them do, a spread of 0.17 eV. By axis, it is first reached at 1.71 eV across c and 1.55 eV along c.", "Up to 9 eV, the mean ε₂, smoothed by 0.1 eV, has peaks of 7.0 at 3.9 eV, 11 at 4.8 eV, 12 at 5.6 eV and 5.9 at 8.5 eV.", "Light of 589 nm lies above the direct gap, so the index there is the real part of a complex one, which we haven't tested and which can change fast with the wavelength. The mean index rises by 0.1366 from 656 to 486 nm, for an Abbe number of 13.6, which doesn't count, since the crystal absorbs at or near those wavelengths.", "Sunlight (AM1.5G) offers 28.0 mA/cm² above the band gap of 1.53 eV, of which a film 500 nm thick on a mirror, with no reflection at its front, absorbs 25.0. With only the radiative loss of a perfect absorber with that gap, a film's efficiency would be 28.2%.", "Spin–orbit coupling, which is left out, narrows the least direct gap by 0.23 eV, and may move the onsets by as much. The absorption at 589 nm could then be much stronger."]}, "run_times": {"this_property": ["HSE06 single point with band energies (4 atoms, 144 k-points, bands at 1 k-point): 10 s on 16 vCPUs (AMD EPYC).", "r²SCAN+rVV10 single point with independent-particle optics (4 atoms, 196 k-points, 51 bands, k·p interpolation between the k-points): 22 s on 4 vCPUs (Intel Xeon).", "r²SCAN+rVV10 single point with independent-particle optics (4 atoms, 196 k-points, 1 k-point for the optics, 8 empty bands): 15 s on 4 vCPUs (Intel Xeon).", "Together these used 5.1 vCPU-minutes."]}}